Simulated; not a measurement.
{"title": "On GaF₃(01-12) at its fivefold site, one Ga atom takes 1 NMe₃", "sort": "ligand addition", "process": "A model of a step in thermal atomic layer etching. Materials and reagents are varied systematically, so this pair needn't be a known or workable etch.", "surface": "GaF₃(01-12) at its fivefold site. The reacting atom is one of the top Ga atoms, chosen for its low coordination. It starts with 5 F as neighbours, of which no F is terminal.", "notation": "Each energy is that of its equation's right side less the left, so it's negative where energy is released. What isn't in square brackets is a gas. NMe₃ is trimethylamine.", "series": [{"series": "On fluorides and fluorinated surfaces, a metal atom takes 1 NMe₃", "what_changes": "the surface", "here": "GaF₃(01-12) at its fivefold site"}, {"series": "On GaF₃(01-12) at its fivefold site, one Ga atom takes 1 of a neutral base", "what_changes": "the ligand", "here": "NMe₃"}, {"series": "On GaF₃(01-12) at its fivefold site, one Ga atom takes one NMe₃ after another", "what_changes": "their number", "here": 1}], "method": {"slab": "The slab was cut from the crystal, at r²SCAN+rVV10's lattice, as a stoichiometric and nonpolar one whose ending the learned potential PET-MAD chose. Both its sides were relaxed in r²SCAN+rVV10 before its lowest atoms were held. For this record DFT relaxed all but the 56 held atoms of the slab's 192 (Ga₄₈F₁₄₄), in a periodic cell of 14.21 by 14.21 Å at 86° (2.01 nm²) that is 30 Å high.", "dft": "Plane-wave PAW DFT in our DFT code, with a cutoff of 570 eV (around which the plane waves fade out), the Γ point alone, Gaussian smearing of 0.02 eV and a dipole correction. Each gas is one molecule in a box, at the same cutoff. Structures were converged on r²SCAN+rVV10's own forces, to 0.03 eV/Å unless a doubt says otherwise, by our optimiser, in which a learned potential only chooses the next point. Each energy is then a single point with a search for lower electronic states, magnetic ones included. The values in HSE06-D3(BJ), rev-vdW-DF2, RPBE and ωB97M-V are such single points on r²SCAN+rVV10's structures, and not those methods' own minima or saddles. RPBE has no dispersion term, so can put a state that dispersion binds, as it does a large adsorbed molecule, far too high.", "search": "Each changed surface was searched with the potential PET-MAD-S 1.6, learned from r²SCAN without spin, with D3(BJ) added, in 144 to 480 relaxations from random starts, short hot dynamics, ligands placed anew and hops of anions. Only forms in which every ligand is whole and bonded to the reacting atom, and no other metal atom has moved by over 1.6 Å, were counted. Those counts include a deeper search, from new starts and with more moves of anions, for the surface without its Ga atom and 3 F. The vacancy was also searched without the limit on moves. More starts were then made from these states' forms and their relatives' (with other ligands, or more or fewer, on this slab or a like one), and most were first relaxed and ranked with a second learned potential. Such a start led DFT to the given form of [the surface without its Ga atom and 3 F, with its other metal atoms free to change sites]. This record's counts and times leave out that ranking, and the starts that weren't kept. Molecules' shapes and spins were searched with the learned potential OrbMol-v2. DFT relaxed the lowest one or few of each, and its own lowest is given. A lower form may exist.", "crystal": "The bulk crystal is GaF₃ in the space group R-3c, relaxed in r²SCAN+rVV10, with a 5×5×5 mesh of k-points."}, "known_errors": ["This sort of step hasn't been checked against measurements on surfaces.", "A search with twice the effort and another seed led DFT to a form of one of the changed surfaces over 0.1 eV lower in 11 of 46 repeated cases (by up to 1.33 eV). Those repeats were made without any deeper search. On halides, slabs with 1.5 to 2.1 times the atoms changed 12 cases' energies by 0.076 eV on average (2.1% of their mean size), and by at most 0.22. VASP, on the same structures and where it found the same total moments, changed 26 cases' energies by 0.035 eV on average (1.3% of their mean size), and by at most 0.18. A finer k-mesh changed 24 cases' energies by 0.007 eV on average (0.2% of their mean size), and by at most 0.08.", "With two or more ligands on the atom, one search alone can miss a far lower form. ", "Molecules and crystals passed our check of the changes between like cases, against measured or tabulated enthalpies, which include the vibrations that these energies lack. r²SCAN+rVV10's mean errors, with their shares of the enthalpies' mean size, were 0.17 eV (5%) for 19 sublimations of halides, 0.10 eV (9%) for 13 gaseous dimers and adducts, 0.31 eV (33%) for 9 gas reactions that each exchange two to four F for Cl (half of it from InF₃ alone) and 0.33 eV (35%) for 4 reactions that form gaseous acetylacetonates. In the first two groups its values mostly lie above the enthalpies. On r²SCAN+rVV10's structures the four shares were 4, 8, 50 and 52% in HSE06-D3(BJ); 11, 10, 39 and 46% in rev-vdW-DF2; 43, 42, 41 and 53% in RPBE; 4, 5, 35 and 24% in ωB97M-V.", "Energies are electronic ones, extrapolated to no smearing, with no zero-point, thermal or entropy terms and no spin–orbit coupling. They hold for this slab and coverage, and the slab's size wasn't varied for this case.", "These are differences between minima. No barrier was calculated, nor any decomposition of the ligands, and each gas is the one written molecule, though some would condense or form larger ones."], "values": [{"quantity": "energy to take up the last ligand", "definition": "[the starting surface] + NMe₃ → [the surface with 1 NMe₃ on its Ga atom]", "eV": {"r²SCAN+rVV10": -2.11, "HSE06-D3(BJ)": -1.86, "rev-vdW-DF2": -1.79, "RPBE": -0.52, "ωB97M-V": -2.07}, "agreement": "The 4 methods with dispersion agree on the sign, and span 0.32 eV, or 15% of r²SCAN+rVV10's value. RPBE, without dispersion, has the same sign as r²SCAN+rVV10."}, {"quantity": "energy for the atom to leave with its ligands", "definition": "[the surface with 1 NMe₃ on its Ga atom] → [the surface without its Ga atom and 3 F] + GaF₃(NMe₃)", "eV": {"r²SCAN+rVV10": 4.83, "HSE06-D3(BJ)": 4.21, "rev-vdW-DF2": 3.73, "RPBE": 1.45, "ωB97M-V": 4.66}, "agreement": "The 4 methods with dispersion agree on the sign, and span 1.10 eV, or 23% of r²SCAN+rVV10's value. RPBE, without dispersion, has the same sign as r²SCAN+rVV10."}, {"quantity": "energy for the atom to leave as its plain halide", "definition": "[the starting surface] → [the surface without its Ga atom and 3 F] + GaF₃", "eV": {"r²SCAN+rVV10": 4.76, "HSE06-D3(BJ)": 4.23, "rev-vdW-DF2": 3.73, "RPBE": 2.28, "ωB97M-V": 4.55}, "agreement": "The 4 methods with dispersion agree on the sign, and span 1.03 eV, or 22% of r²SCAN+rVV10's value. RPBE, without dispersion, has the same sign as r²SCAN+rVV10."}, {"quantity": "energy of the whole removal from this site", "definition": "[the starting surface] + NMe₃ → [the surface without its Ga atom and 3 F] + GaF₃(NMe₃)", "eV": {"r²SCAN+rVV10": 2.72, "HSE06-D3(BJ)": 2.35, "rev-vdW-DF2": 1.94, "RPBE": 0.93, "ωB97M-V": 2.58}, "agreement": "The 4 methods with dispersion agree on the sign, and span 0.78 eV, or 29% of r²SCAN+rVV10's value. RPBE, without dispersion, has the same sign as r²SCAN+rVV10."}, {"quantity": "energy of the vacancy's healing", "definition": "[the surface without its Ga atom and 3 F] → [the surface without its Ga atom and 3 F, with its other metal atoms free to change sites]", "eV": {"r²SCAN+rVV10": -1.06, "HSE06-D3(BJ)": -1.05, "rev-vdW-DF2": -1.06, "RPBE": -1.36, "ωB97M-V": -1.1}, "agreement": "The 4 methods with dispersion agree on the sign, and span 0.05 eV, or 5% of r²SCAN+rVV10's value. RPBE, without dispersion, has the same sign as r²SCAN+rVV10."}, {"quantity": "energy of the whole removal from the bulk crystal", "definition": "[one Ga atom's share of the bulk crystal] + NMe₃ → GaF₃(NMe₃)", "eV": {"r²SCAN+rVV10": 0.89, "HSE06-D3(BJ)": 0.65, "rev-vdW-DF2": 0.42, "RPBE": -0.21, "ωB97M-V": 0.79}, "agreement": "The 4 methods with dispersion agree on the sign, and span 0.47 eV, or 53% of r²SCAN+rVV10's value. RPBE, without dispersion, has the opposite sign to r²SCAN+rVV10."}], "notes": ["The energies of leaving and removal are to the vacancy at the atom's own site. Adding the energy of healing gives them once its neighbours have moved."], "states": {"about": "All of these are r²SCAN+rVV10's, unless a key names another method. An atom's number is its place in the cell, and a bonded neighbour is any atom within about 1.3 times the sum of the covalent radii. A slab's gap and edges are those of the whole thin slab at its k-points, surface states and underside included, so they aren't the material's own. Where a molecule has no bound empty level, its LUMO is a state of its box. The dipole is the whole cell's, and is positive where its positive end is on top. Numbers differ from state to state. Positions are those of the reacting atom, its ligands and their bonded neighbours, or of the atoms around a vacancy, with the vacuum along +z.", "each": [{"state": "the starting surface", "formula": "Ga₄₈F₁₄₄", "bonded_neighbours_Å": {"Ga44": "F173 1.83, F96 1.84, F172 1.84, F171 1.85, F175 1.85"}, "bonds_that_tie_it_to_the_surface_Å": {"Ga44": [1.83, 1.84, 1.84, 1.85, 1.85]}, "bader_charges_e": {"Ga44": 2.23}, "gap_eV": {"r²SCAN+rVV10": 4.49, "HSE06-D3(BJ)": 6.03}, "band_edges_from_the_vacuum_eV": {"r²SCAN+rVV10": {"highest_filled": -10.25, "lowest_empty": -5.76}, "HSE06-D3(BJ)": {"highest_filled": -11.43, "lowest_empty": -5.4}}, "dipole_e_Å": 0.0, "positions_Å": "Ga44 1.17 7.77 14.68; F96 -0.48 7.32 15.37; F171 2.97 8.10 14.45; F172 1.01 9.45 15.44; F173 0.60 8.18 12.99; F175 1.55 5.98 14.48"}, {"state": "the surface with 1 NMe₃ on its Ga atom", "formula": "Ga₄₈C₃H₉NF₁₄₄", "bonded_neighbours_Å": {"Ga44": "F96 1.88, F172 1.89, F171 1.89, F175 1.91, F173 2.02, N193 2.08"}, "bonds_that_tie_it_to_the_surface_Å": {"Ga44": [1.88, 1.89, 1.89, 1.91, 2.02]}, "ligands'_bonds_to_metal_atoms_Å": ["NMe₃: N193–Ga44 2.08"], "rise_from_its_starting_place_Å": 0.48, "bader_charges_e": {"Ga44": 2.14, "N193": -1.1, "sum over the ligands": 0.25}, "gap_eV": {"r²SCAN+rVV10": 4.05, "HSE06-D3(BJ)": 5.14}, "band_edges_from_the_vacuum_eV": {"r²SCAN+rVV10": {"highest_filled": -8.96, "lowest_empty": -4.91}, "HSE06-D3(BJ)": {"highest_filled": -9.68, "lowest_empty": -4.54}}, "dipole_e_Å": 0.96, "positions_Å": "Ga44 1.24 7.73 15.16; F96 -0.58 7.26 15.28; F171 3.03 8.11 14.67; F172 0.84 9.57 15.29; F173 0.80 8.02 13.21; F175 1.58 5.92 14.65; N193 1.46 7.67 17.23; C194 2.41 6.62 17.70; C195 1.96 8.98 17.75; C196 0.14 7.43 17.89; H197 3.41 6.88 17.40; H198 2.10 5.65 17.33; H199 2.37 6.60 18.79; H200 2.89 9.25 17.25; H201 2.16 8.86 18.81; H202 1.21 9.75 17.61; H203 -0.57 8.19 17.60; H204 0.30 7.47 18.97; H205 -0.23 6.44 17.62"}, {"state": "NMe₃", "formula": "C₃H₉N", "bader_charges_e": {"N1": -1.03}}, {"state": "the surface without its Ga atom and 3 F", "formula": "Ga₄₇F₁₄₁", "other_starts_relaxed_by_dft_lie_higher_by_eV": [0.08, 0.1, 0.12, 0.19], "bonded_neighbours_Å": {"F170": "Ga40 1.77", "F172": "Ga44 1.72", "F95": "Ga15 1.73", "Ga47": "F180 1.72, F158 1.84, F173 1.89, F166 1.92, F76 1.93", "Ga44": "F172 1.72, F168 1.85, F169 1.89, F98 1.91, F171 1.92", "Ga45": "F179 1.72, F140 1.83, F127 1.86, F148 1.94, F167 1.97", "Ga31": "F174 1.86, F138 1.87, F141 1.90, F139 1.91, F137 1.92, F140 1.94"}, "gap_eV": {"r²SCAN+rVV10": 4.33, "HSE06-D3(BJ)": 5.87}, "dipole_e_Å": 0.64, "positions_Å": "Ga31 8.52 7.81 14.83; Ga44 1.09 4.17 14.93; Ga45 5.00 7.67 15.12; Ga47 1.45 11.27 14.92; F95 12.64 7.85 16.36; F170 0.66 8.26 12.97; F172 1.39 5.84 15.25"}, {"state": "GaF₃(NMe₃)", "formula": "GaC₃H₉NF₃", "bonded_neighbours_Å": {"Ga1": "F2 1.75, F4 1.75, F3 1.75, N5 2.02"}, "bader_charges_e": {"Ga1": 2.04, "F2": -0.74, "F3": -0.74, "F4": -0.74, "N5": -1.11}, "homo_lumo_gap_eV": {"r²SCAN+rVV10": 7.23, "HSE06-D3(BJ)": 8.05}, "positions_Å": "Ga1 7.15 7.83 8.54; F2 6.37 7.50 7.00; F3 7.72 6.43 9.43; F4 6.45 9.12 9.50; N5 8.89 8.67 7.94; C6 8.59 9.89 7.17; C7 9.62 7.69 7.11; C8 9.68 9.01 9.15; H9 7.98 9.61 6.30; H10 9.51 10.36 6.83; H11 8.02 10.58 7.79; H12 10.57 8.12 6.77; H13 9.00 7.44 6.25; H14 9.81 6.79 7.69; H15 10.64 9.46 8.85; H16 9.87 8.10 9.72; H17 9.12 9.71 9.76"}, {"state": "GaF₃", "formula": "GaF₃", "bonded_neighbours_Å": {"Ga1": "F4 1.72, F2 1.72, F3 1.72"}, "bader_charges_e": {"Ga1": 2.07, "F4": -0.69}}, {"state": "the surface without its Ga atom and 3 F, with its other metal atoms free to change sites", "formula": "Ga₄₇F₁₄₁", "other_starts_relaxed_by_dft_lie_higher_by_eV": [0.74, 0.94, 0.95, 1.15, 1.26], "bonded_neighbours_Å": {"F172": "Ga45 1.95, Ga44 1.96", "Ga45": "F95 1.85, F170 1.86, F169 1.90, F172 1.95, F97 1.98, F96 1.99", "F169": "Ga45 1.90, Ga47 1.97", "F170": "Ga45 1.86, Ga40 1.89", "F95": "Ga45 1.85, Ga15 1.92", "Ga15": "F174 1.71, F179 1.89, F99 1.90, F177 1.91, F95 1.92", "Ga31": "F139 1.72, F138 1.84, F137 1.90, F166 1.91, F127 2.01", "Ga16": "F102 1.85, F101 1.87, F100 1.89, F177 1.90, F99 1.91, F98 1.93"}, "gap_eV": {"r²SCAN+rVV10": 4.44, "HSE06-D3(BJ)": 5.98}, "dipole_e_Å": 0.3}]}, "run_times": ["r²SCAN+rVV10 relaxation in our DFT code, with the learned potential PET-MAD choosing the steps, 13 runs (188 to 205 atoms): 59 to 362 s each on 16 vCPUs (AMD EPYC, AMD EPYC 9755, Intel Xeon).", "r²SCAN+rVV10 single point in our DFT code, with a search for lower electronic states, 13 runs (188 to 205 atoms): 98 to 259 s each on 16 vCPUs (AMD EPYC, AMD EPYC 9755, Intel Xeon 6975P-C).", "search for low forms with the learned potential PET-MAD and D3(BJ), 5 runs (188 to 205 atoms): 2,204 to 4,671 s each on 16 vCPUs (AMD EPYC, Intel Xeon).", "search for low forms with the learned potential PET-MAD and D3(BJ) (192 atoms): 2,441 s on 32 vCPUs (Intel Xeon).", "rev-vdW-DF2 single point in our DFT code, with a search for lower electronic states, 4 runs (188 to 205 atoms): 71 to 220 s each on 16 vCPUs (AMD EPYC, AMD EPYC 9755).", "RPBE single point in our DFT code, with a search for lower electronic states, 4 runs (188 to 205 atoms): 50 to 176 s each on 16 vCPUs (AMD EPYC, AMD EPYC 9755, Intel Xeon).", "HSE06-D3(BJ) single point in our DFT code, with a search for lower electronic states, 2 runs (188 to 192 atoms): 20 to 21 s each on one H200.", "ωB97M-V single point in our DFT code, with a search for lower electronic states (192 atoms): 58 s on one H200.", "HSE06-D3(BJ) single point in our DFT code, with a search for lower electronic states (205 atoms): 1,164 s on 16 vCPUs (AMD EPYC 9755).", "a run of our DFT code that needed more memory (205 atoms): 753 s on 16 vCPUs (AMD EPYC 9755).", "ωB97M-V single point in our DFT code, with a search for lower electronic states, 3 runs (188 to 205 atoms): 59 to 68 s each on one H100.", "search for a molecule's low forms with the learned potential OrbMol-v2, 3 runs (4 to 17 atoms): 15 to 50 s each on 8 vCPUs (AMD EPYC).", "r²SCAN+rVV10 relaxation of a molecule in our DFT code, with the learned potential OrbMol-v2 choosing the steps, 3 runs (4 to 17 atoms): 16 to 41 s each on 16 vCPUs (AMD EPYC, Intel Xeon).", "r²SCAN+rVV10 single point of a molecule in our DFT code, with a search for lower electronic states, 3 runs (4 to 17 atoms): 29 to 89 s each on 8 vCPUs (AMD EPYC, Intel Xeon).", "rev-vdW-DF2 single point of a molecule in our DFT code, with a search for lower electronic states, 3 runs (4 to 17 atoms): 20 to 66 s each on 8 vCPUs (AMD EPYC, Intel Xeon).", "RPBE single point of a molecule in our DFT code, with a search for lower electronic states, 3 runs (4 to 17 atoms): 10 to 38 s each on 8 vCPUs (AMD EPYC, Intel Xeon).", "HSE06-D3(BJ) single point of a molecule in our DFT code, with a search for lower electronic states, 2 runs (4 to 13 atoms): 23 to 30 s each on 8 vCPUs (AMD EPYC).", "ωB97M-V single point of a molecule in our DFT code, with a search for lower electronic states, 2 runs (4 to 13 atoms): 61 to 89 s each on 8 vCPUs (AMD EPYC).", "HSE06-D3(BJ) single point of a molecule in our DFT code, with a search for lower electronic states (17 atoms): 11 s on one H100.", "ωB97M-V single point of a molecule in our DFT code, with a search for lower electronic states (17 atoms): 17 s on one H100.", "HSE06-D3(BJ) single point in our DFT code, with a search for lower electronic states (188 atoms): 21 s on one H100.", "r²SCAN+rVV10 single point of the bulk crystal in our DFT code, with a search for lower electronic states (8 atoms): 5 s on 16 vCPUs (AMD EPYC).", "rev-vdW-DF2 single point of the bulk crystal in our DFT code, with a search for lower electronic states (8 atoms): 5 s on 16 vCPUs (AMD EPYC).", "RPBE single point of the bulk crystal in our DFT code, with a search for lower electronic states (8 atoms): 4 s on 16 vCPUs (AMD EPYC).", "HSE06-D3(BJ) single point of the bulk crystal in our DFT code, with a search for lower electronic states (8 atoms): 56 s on 16 vCPUs (AMD EPYC).", "ωB97M-V single point of the bulk crystal in our DFT code, with a search for lower electronic states (8 atoms): 18 s on one H200."]}